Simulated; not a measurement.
{"material": "amorphous SiO₂/largely crystalline HfO₂ with an oxide layer of 50% Bi and 50% Rb", "family": "dipole layers between amorphous silica and largely crystalline hafnia", "design": {"dopant": "Rb", "codopant": "Bi", "share": 50}, "added_cations_1e14_per_cm2": {"Bi": 3.63, "Rb": 3.63}, "method": "Learned potentials made this structure. NEP89 quenched the two films, and PET-MAD relaxed them, and then, with every mass set to 25 u, melted the middle of the stack at 5000 K, held it at 3200 K for 4.5 ps, cooled it to 1400 K in 9 ps and then to 100 K, and relaxed it. r²SCAN at 500 eV (PAW, Γ point, dipole correction) then relaxed it for up to 12 steps, towards 0.12 eV/Å. Atoms tagged 0 stayed where the potentials put them, and those tagged 2 moved as one body. The undoped stacks' and crystalline oxides' values were calculated beforehand in the DFT code, with the same PAW files. A threshold shift is the vacuum step of a blank, which is the same stack with a layer of HfO₂, less this stack's.", "check_against_measurements": "This method missed its check: for six elements, differences between mean shifts were 0.32 V off, where 0.25 was allowed and predicting no change gives 0.44. That supports a large change's direction, and not its size. The other quantities are unchecked. No measured shift was compared for Bi. No measured shift was compared for Rb.", "limits": "There is no silicon channel, gate metal or fixed charge, and the layer was put at the interface by hand. The potentials have no explicit long-range electrostatics. PET-MAD's energies favour large dipoles more than r²SCAN's do, so it probably exaggerates differences between layers. The slab's free faces can set its gap. The melt's height is fixed by an assumed volume for each oxide, which the added thickness mostly repeats.", "note": "This is one small glass. Its step scatters from glass to glass by 0.6 to 1.2 V, depending on the layer, so only the mean of many is a prediction. A state's shares are as the DFT code divides it among the atoms, and another division would give other shares.", "zero_of_the_shifts": "The blank only adds HfO₂ to HfO₂, which should shift nothing, yet its vacuum step lies 0.26 ± 0.05 V from that of the stack with no layer, for an unknown cause. So the zero of these shifts is unsure by about that much, and those from the blank were mostly more negative than the measured ones.", "threshold_shift_of_all_cells_V": {"mean": -1.422, "standard_error": 0.084, "cells": 125, "mean_from_the_stack_with_no_layer": -1.171}, "r2SCAN": {"vacuum_step_hafnia_less_silica_eV": -0.421, "slab_gap_eV": 3.401, "highest_filled_state_shares": {"O": 0.95, "Si": 0.0, "Hf": 0.04, "Rb": 0.0, "Bi": 0.0}, "lowest_empty_state_shares": {"O": 0.47, "Si": 0.0, "Hf": 0.16, "Rb": 0.01, "Bi": 0.37}, "threshold_shift_V": -0.681, "largest_force_left_eV_per_angstrom": 0.119, "dopants": {"Bi": {"effective_coordination_number": 3.52, "oxygen_bond_angstrom": 2.197, "share_of_its_oxygens_on_Si": 0.38, "share_of_its_oxygens_on_Hf": 0.62}, "Rb": {"effective_coordination_number": 5.86, "oxygen_bond_angstrom": 3.013, "share_of_its_oxygens_on_Si": 0.4, "share_of_its_oxygens_on_Hf": 0.65}}, "Si_O_Si_bridges": 44, "oxygens_on_one_Si": 8, "O_O_bonds": 0}, "structure_from_the_learned_potentials": {"cell_angstrom": [10.5, 10.5, 29.0], "elements": "O Si O Si O O Si Si O Si O Si O O O O Si O O O O Si Si O O O Si O O O O O Si O O O O Si O O O O Si O O Si Si Si O O O Si O O Si O O O O O O Si Si O O O O O Si Si Si Si O O O O O Hf O Hf O Hf O O O O Hf O O O Hf O O O Hf Hf O O O O O Hf O O O Hf O O O O O Hf Hf Hf Hf Hf Hf O O Hf O O O O Hf Hf O Hf O O Hf O Hf O O O O Hf Hf Hf O O O O O Rb O O O O Rb O O O Bi Bi Rb Bi Bi Rb", "tags": "1100011110000011101010000110011010101000100101000000110010011111111111001212111211112212122112111112212212221221121221222122121222221111221212111111111111111111", "positions_angstrom": [[3.796, 0.423, 12.942], [6.825, 1.167, 10.465], [5.775, 4.204, 5.298], [0.482, 7.724, 5.941], [7.397, 4.171, 7.308], [2.629, 3.689, 9.755], [4.549, 10.316, 11.652], [4.549, 6.707, 14.893], [6.469, 4.202, 12.9], [7.151, 4.893, 5.861], [1.87, 5.605, 8.176], [2.647, 4.184, 8.187], [4.549, 8.046, 6.199], [10.038, 4.964, 7.172], [6.934, 2.417, 9.388], [6.755, 5.267, 10.339], [6.234, 6.622, 9.618], [0.224, 9.252, 5.397], [7.494, 7.677, 9.508], [6.677, 8.81, 7.312], [5.195, 1.111, 10.899], [1.114, 0.074, 5.849], [10.056, 5.0, 5.541], [2.691, 8.866, 8.102], [0.391, 0.531, 7.217], [2.859, 3.627, 12.471], [1.877, 3.546, 11.192], [0.072, 7.45, 7.516], [1.223, 1.496, 5.068], [9.995, 5.872, 9.581], [0.115, 10.079, 11.541], [8.544, 4.627, 5.037], [2.452, 9.335, 9.593], [0.797, 4.043, 5.061], [0.97, 2.175, 11.29], [3.434, 2.932, 5.352], [6.961, 10.263, 9.59], [5.918, 7.465, 6.83], [4.088, 4.281, 7.451], [10.306, 6.548, 5.059], [4.478, 7.265, 13.344], [8.363, 1.619, 7.402], [0.286, 5.98, 8.197], [0.842, 4.804, 11.475], [2.669, 10.062, 5.902], [7.176, 5.249, 11.938], [9.507, 0.617, 8.025], [7.537, 9.067, 8.657], [5.611, 6.534, 8.122], [2.092, 7.518, 5.889], [8.942, 9.605, 8.13], [4.738, 3.371, 6.255], [7.605, 1.301, 11.82], [9.825, 1.178, 9.521], [7.131, 2.637, 7.792], [1.788, 3.089, 7.314], [8.813, 5.036, 11.911], [5.706, 2.26, 7.025], [6.842, 6.506, 5.893], [6.921, 6.808, 12.472], [3.711, 9.449, 10.577], [0.532, 0.809, 10.517], [5.544, 7.623, 12.164], [1.789, 0.311, 9.638], [5.098, 7.17, 10.666], [10.14, 7.266, 11.81], [5.696, 9.241, 12.196], [1.401, 8.25, 10.192], [0.665, 8.524, 11.609], [10.054, 5.763, 11.173], [1.808, 2.898, 5.677], [3.081, 8.616, 6.537], [1.382, 7.348, 15.417], [2.086, 8.98, 23.959], [10.376, 3.657, 18.972], [5.586, 8.978, 23.955], [8.724, 8.147, 19.412], [0.376, 5.627, 19.66], [2.045, 9.918, 20.316], [3.836, 2.581, 23.521], [3.674, 8.345, 18.383], [3.884, 9.787, 19.616], [1.797, 1.796, 16.285], [1.184, 9.192, 17.384], [3.839, 4.05, 22.13], [7.338, 4.049, 22.139], [3.914, 4.723, 19.226], [2.094, 6.537, 23.904], [1.027, 7.509, 19.255], [0.335, 4.053, 22.143], [7.335, 2.576, 23.526], [8.973, 5.435, 20.295], [5.727, 0.123, 20.217], [9.085, 6.536, 23.911], [5.471, 7.558, 17.463], [9.556, 1.821, 19.035], [7.522, 1.55, 18.77], [2.178, 5.03, 20.278], [6.044, 8.199, 19.512], [2.089, 3.729, 23.951], [7.34, 1.324, 21.94], [0.222, 9.394, 19.371], [3.844, 6.579, 21.945], [0.328, 1.327, 21.945], [9.205, 10.157, 17.768], [5.588, 5.168, 22.427], [0.333, 9.299, 22.146], [7.339, 6.577, 21.949], [5.635, 5.223, 20.256], [3.834, 9.298, 22.139], [9.084, 3.728, 23.959], [3.702, 2.131, 17.036], [0.286, 0.422, 16.653], [3.837, 7.83, 23.532], [7.468, 9.733, 18.963], [0.336, 7.832, 23.539], [9.086, 5.169, 22.435], [0.717, 0.861, 18.734], [5.587, 1.285, 23.891], [7.336, 7.829, 23.535], [3.835, 1.324, 21.94], [9.161, 0.072, 20.274], [7.338, 9.296, 22.141], [5.587, 6.534, 23.905], [2.125, 7.339, 17.387], [0.334, 2.581, 23.529], [6.921, 6.214, 17.954], [5.587, 10.412, 22.422], [0.338, 6.579, 21.954], [9.084, 8.98, 23.963], [2.084, 10.416, 22.428], [5.583, 3.727, 23.952], [7.334, 6.614, 19.831], [6.611, 9.207, 17.209], [0.615, 4.324, 15.175], [0.829, 5.665, 17.621], [2.084, 1.289, 23.896], [9.084, 10.416, 22.429], [0.804, 3.624, 17.031], [2.089, 5.169, 22.429], [4.994, 3.163, 18.368], [9.082, 1.286, 23.902], [3.91, 0.569, 18.153], [2.604, 3.604, 17.914], [4.755, 2.24, 15.342], [6.532, 10.364, 14.688], [1.733, 8.352, 12.79], [3.855, 6.028, 17.839], [0.184, 10.163, 14.83], [3.879, 7.84, 15.911], [8.952, 7.517, 16.092], [6.007, 6.648, 15.556], [3.655, 5.343, 14.905], [9.726, 2.216, 16.946], [4.715, 2.641, 13.153], [6.114, 2.308, 20.114], [6.889, 4.026, 16.275], [1.73, 5.646, 14.022], [2.135, 9.33, 14.552], [9.434, 2.454, 13.324]]}, "structure_after_r2SCAN": {"cell_angstrom": [10.5, 10.5, 29.0], "elements": "O Si O Si O O Si Si O Si O Si O O O O Si O O O O Si Si O O O Si O O O O O Si O O O O Si O O O O Si O O Si Si Si O O O Si O O Si O O O O O O Si Si O O O O O Si Si Si Si O O O O O Hf O Hf O Hf O O O O Hf O O O Hf O O O Hf Hf O O O O O Hf O O O Hf O O O O O Hf Hf Hf Hf Hf Hf O O Hf O O O O Hf Hf O Hf O O Hf O Hf O O O O Hf Hf Hf O O O O O Rb O O O O Rb O O O Bi Bi Rb Bi Bi Rb", "tags": "1100011110000011101010000110011010101000100101000000110010011111111111001212111211112212122112111112212212221221121221222122121222221111221212111111111111111111", "positions_angstrom": [[3.84, 0.432, 12.859], [6.871, 1.194, 10.451], [5.775, 4.204, 5.298], [0.482, 7.724, 5.941], [7.397, 4.171, 7.308], [2.66, 3.69, 9.744], [4.607, 10.346, 11.578], [4.833, 6.889, 14.879], [6.55, 4.304, 12.901], [7.151, 4.893, 5.861], [1.87, 5.605, 8.176], [2.647, 4.184, 8.187], [4.549, 8.046, 6.199], [10.038, 4.964, 7.172], [6.968, 2.446, 9.385], [6.806, 5.27, 10.317], [6.256, 6.618, 9.605], [0.224, 9.252, 5.397], [7.506, 7.681, 9.498], [6.677, 8.81, 7.312], [5.244, 1.149, 10.842], [1.114, 0.074, 5.849], [10.056, 5.0, 5.541], [2.691, 8.866, 8.102], [0.391, 0.531, 7.217], [2.999, 3.656, 12.433], [1.96, 3.567, 11.211], [0.072, 7.45, 7.516], [1.223, 1.496, 5.068], [10.033, 5.891, 9.601], [0.1, 10.111, 11.499], [8.544, 4.627, 5.037], [2.487, 9.363, 9.584], [0.797, 4.043, 5.061], [1.024, 2.203, 11.287], [3.434, 2.932, 5.352], [6.999, 10.286, 9.584], [5.918, 7.465, 6.83], [4.088, 4.281, 7.451], [10.306, 6.548, 5.059], [4.608, 7.364, 13.308], [8.363, 1.619, 7.402], [0.286, 5.98, 8.197], [0.924, 4.824, 11.492], [2.669, 10.062, 5.902], [7.263, 5.315, 11.904], [9.507, 0.617, 8.025], [7.537, 9.067, 8.657], [5.611, 6.534, 8.122], [2.092, 7.518, 5.889], [8.942, 9.605, 8.13], [4.738, 3.371, 6.255], [7.639, 1.37, 11.816], [9.849, 1.206, 9.506], [7.131, 2.637, 7.792], [1.788, 3.089, 7.314], [8.888, 5.079, 11.906], [5.706, 2.26, 7.025], [6.842, 6.506, 5.893], [7.028, 6.89, 12.379], [3.803, 9.475, 10.486], [0.562, 0.845, 10.504], [5.638, 7.687, 12.103], [1.823, 0.338, 9.64], [5.125, 7.166, 10.65], [10.25, 7.291, 11.844], [5.795, 9.302, 12.088], [1.452, 8.283, 10.204], [0.728, 8.587, 11.62], [10.15, 5.794, 11.194], [1.808, 2.898, 5.677], [3.081, 8.616, 6.537], [1.76, 7.576, 15.347], [2.62, 9.312, 23.834], [10.912, 3.945, 18.909], [6.12, 9.31, 23.83], [9.182, 8.472, 19.265], [0.89, 5.928, 19.574], [2.573, 10.218, 20.194], [4.371, 2.913, 23.396], [4.145, 8.673, 18.251], [4.424, 10.034, 19.542], [2.271, 2.104, 16.207], [1.632, 9.487, 17.244], [4.373, 4.382, 22.006], [7.872, 4.381, 22.014], [4.413, 5.021, 19.119], [2.629, 6.869, 23.779], [1.498, 7.822, 19.147], [0.87, 4.385, 22.018], [7.869, 2.908, 23.401], [9.472, 5.768, 20.164], [6.261, 0.428, 20.103], [9.619, 6.868, 23.786], [5.932, 7.864, 17.352], [10.054, 2.132, 18.957], [8.014, 1.878, 18.691], [2.704, 5.355, 20.169], [6.488, 8.511, 19.397], [2.624, 4.061, 23.826], [7.874, 1.656, 21.815], [0.752, 9.72, 19.283], [4.378, 6.91, 21.82], [0.862, 1.659, 21.82], [9.666, 10.502, 17.657], [6.123, 5.499, 22.302], [0.868, 9.631, 22.021], [7.873, 6.909, 21.824], [6.16, 5.532, 20.123], [4.368, 9.63, 22.014], [9.618, 4.06, 23.834], [4.174, 2.398, 16.97], [0.74, 0.739, 16.557], [4.371, 8.161, 23.407], [7.956, 10.061, 18.832], [0.87, 8.164, 23.414], [9.62, 5.5, 22.31], [1.211, 1.169, 18.623], [6.121, 1.616, 23.766], [7.87, 8.161, 23.41], [4.369, 1.655, 21.815], [9.676, 0.37, 20.16], [7.872, 9.628, 22.016], [6.121, 6.866, 23.78], [2.583, 7.635, 17.302], [0.868, 2.912, 23.404], [7.417, 6.546, 17.816], [6.121, 10.744, 22.297], [0.872, 6.911, 21.829], [9.618, 9.312, 23.838], [2.618, 10.748, 22.303], [6.117, 4.058, 23.827], [7.824, 6.938, 19.706], [7.084, 9.504, 17.078], [0.9, 4.613, 15.126], [1.337, 5.944, 17.549], [2.618, 1.62, 23.771], [9.618, 10.748, 22.304], [1.286, 3.918, 16.964], [2.623, 5.501, 22.304], [5.525, 3.468, 18.222], [9.616, 1.617, 23.777], [4.414, 0.878, 18.118], [3.117, 3.9, 17.822], [5.156, 2.426, 15.204], [7.032, 10.417, 14.431], [1.823, 8.526, 12.773], [4.351, 6.344, 17.77], [0.552, 10.51, 14.719], [4.259, 8.114, 15.831], [9.484, 7.801, 16.178], [6.334, 6.86, 15.431], [3.911, 5.546, 14.969], [10.2, 2.528, 16.88], [4.923, 2.714, 13.071], [6.568, 2.609, 19.993], [7.328, 4.323, 16.122], [2.041, 5.896, 13.974], [2.457, 9.57, 14.45], [9.594, 2.549, 13.346]]}, "run_times": ["melt and quench of 2 cells with the learned potential PET-MAD, 64 runs (160 atoms): 1,852 to 6,949 s each on 4 vCPUs (AMD EPYC, Intel Xeon).", "r²SCAN relaxation, 125 runs (160 atoms): 99 to 931 s each on 16 vCPUs (AMD EPYC, Intel Xeon).", "HSE06 single point, 3 runs (160 atoms): 389 to 431 s each on 16 vCPUs (AMD EPYC)."]}